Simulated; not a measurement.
{"formula": "Ba4PtTi2O10", "space_group": "Cmce", "property": "Seebeck coefficient against doping and temperature", "of": {"carriers": "electrons"}, "method": {"name": "Boltzmann equation at a constant relaxation time, on r²SCAN's bands with spin–orbit coupling", "program": "The DFT code and BoltzTraP2 26.3.1", "known_error": "In our only tests with gaps over 1 eV in r²SCAN, on three oxides and TiCoSb, whose gaps reach 2.2 eV, it fell short of all 14 measured coefficients, typically by a third. Our checks add no k-points between the lines that a note describes, so a value can occasionally be off by several times what they show, above all where many bands cross near an edge, as in a supercell."}, "notes": ["Each mass is that of one parabolic band with as many electrons and the same conductivity or Seebeck coefficient.", "While one sign of carrier conducts, the coefficient depends on how the relaxation time changes with energy, and not on its length. The second set of values has scattering in proportion to the density of states, which in doped crystals missed measurements by more, nearly always falling short, and sometimes had the wrong sign.", "The highest power factor is sought among the dopings of 10¹⁷ to 10²¹ per cm³ that give the coefficient the carriers' own sign, and leave the Fermi level within 0.5 eV of the gap.", "Doping only moves the Fermi level in the static crystal's bands, which is crude at 10²¹ per cm³. Phonon drag and polarons are left out, and whether the crystal can be so doped or so heated isn't calculated.", "The remaining notes are on the crystal's structure and ground state.", "In our tests on compounds of Rh, Ir, Pd, Pt or Au with oxygen or a halogen, the gap in r²SCAN was typically 30 to 50% narrower than HSE06's, which may itself be too wide.", "With spin–orbit coupling a gap in r²SCAN is usually too narrow, so it needn't be nearer the real one than the gap without."], "caution": "Some of these results are doubtful; see the notes after them.", "values": {"net_doping_per_cm3": [1e+18, 1e+19, 1e+20, 1e+21], "seebeck_coefficient_microvolt_per_K": {"300 K": [-651, -453, -258, -87], "600 K": [-719, -520, -322, -126], "900 K": [-747, -549, -350, -150]}, "seebeck_coefficient_with_scattering_by_density_of_states_microvolt_per_K": {"300 K": [-626, -427, -232, -97], "600 K": [-716, -518, -322, -139], "900 K": [-749, -551, -353, -153]}, "seebeck_coefficient_by_axis_microvolt_per_K": {"a": {"300 K": [-663, -465, -270, -94], "600 K": [-727, -529, -331, -131], "900 K": [-752, -554, -355, -151]}, "b": {"300 K": [-758, -560, -360, -112], "600 K": [-975, -777, -579, -400], "900 K": [-1015, -816, -616, -394]}, "c": {"300 K": [-602, -403, -203, null], "600 K": [-651, -453, -254, -57], "900 K": [-687, -488, -290, -98]}}, "conductivity_over_relaxation_time_1e18_per_ohm_m_s": {"300 K": [0.014, 0.14, 1.4, 12], "600 K": [0.013, 0.13, 1.3, 12], "900 K": [0.012, 0.12, 1.2, 11]}, "conductivity_over_relaxation_time_by_axis_1e18_per_ohm_m_s": {"a": {"300 K": [0.035, 0.35, 3.5, 34], "600 K": [0.034, 0.34, 3.4, 33], "900 K": [0.032, 0.32, 3.2, 31]}, "b": {"300 K": [1.4e-05, 0.00014, 0.0016, 0.028], "600 K": [4.2e-05, 0.00042, 0.0044, 0.07], "900 K": [0.00014, 0.0014, 0.015, 0.22]}, "c": {"300 K": [0.0083, 0.082, 0.76, null], "600 K": [0.0045, 0.045, 0.42, 2.4], "900 K": [0.003, 0.03, 0.29, 2.0]}}, "fermi_level_above_the_conduction_band_bottom_eV": {"300 K": [-0.14, -0.08, -0.02, 0.08], "600 K": [-0.33, -0.21, -0.08, 0.07], "900 K": [-0.53, -0.35, -0.17, 0.05]}, "conductivity_mass_in_electron_masses": {"300 K": [2.0, 2.0, 2.0, 2.3], "600 K": [2.2, 2.2, 2.2, 2.4], "900 K": [2.4, 2.4, 2.4, 2.6]}, "seebeck_mass_in_electron_masses": {"300 K": [3.4, 3.4, 3.4, 3.1], "600 K": [2.9, 2.9, 2.8, 2.4], "900 K": [2.4, 2.4, 2.4, 2.0]}, "highest_power_factor_over_relaxation_time_1e10_W_per_m_K2_s": {"300 K": 12, "600 K": 21, "900 K": 26}, "doping_at_that_power_factor_per_cm3": {"300 K": 4e+20, "600 K": 5e+20, "900 K": 7e+20}, "seebeck_coefficient_at_that_power_factor_microvolt_per_K": {"300 K": -152, "600 K": -179, "900 K": -184}, "gap_of_these_bands_eV": 2.32}, "structure": {"cell": {"a": 5.786, "b": 13.403, "c": 13.134}, "sites": [["Ba", "8f", 0, 0.0306, 0.3593], ["Ba", "8f", 0, 0.2346, 0.1049], ["Pt", "4a", 0, 0, 0], ["Ti", "8f", 0, 0.1368, 0.8444], ["O", "8e", 0.25, 0.3767, 0.25], ["O", "8f", 0, 0.0352, 0.151], ["O", "8f", 0, 0.2302, 0.351], ["O", "16g", 0.2251, 0.1095, 0.9615]], "relaxed_in": "r²SCAN", "starting_structure": "a calculated one from the Materials Project"}, "ground_state": {"method": "r²SCAN", "program": "dft", "energy_above_hull_meV_per_atom": 0, "magnetic_order": "none"}, "notes_on_the_results": {"notes": ["The bands have a gap of 2.32 eV, against a gap of 2.43 eV without spin–orbit coupling.", "The sums count the calculated bands' states within 1.2 eV of the band edges, with BoltzTraP2's limit on the Fermi function's argument (fd._FD_XMAX) set to 60. For the second set, our script finds the mean squared velocity at each energy in bins of 0.005 meV, on up to eight randomly shifted k-meshes.", "BoltzTraP2 interpolated the bands from 261 k-points that symmetry leaves distinct, and misses further points near the edges by about 1 meV. The crystal's lattice planes lie up to 13.1 Å apart, so each k-point near a band edge was put on a line of 16 across the zone, at right angles to those planes. As a check, the sums were repeated with lines of half as many, and with a Fourier series that is smoother from one line to the next, each time with other random shifts. That changes the given tables of Seebeck coefficients and conductivities by 5% or less, with a coefficient's size taken as at least 86 μV/K and at most 500. Any that it changes by over 5%, or doesn't give, is null, as is an axis's coefficient wherever its conductivity is. So is any mass or power factor that rests on one, or itself changes by over 10%, or whose best doping isn't settled.", "The values without an axis are for grains of all orientations side by side. It can conduct under 5% as well along b as it does at best, so the coefficient there is of little use.", "The remaining notes are on the crystal's structure and ground state.", "The ground state's band edges weren't searched for again with spin–orbit coupling, so its gap with that may be too wide."]}, "run_times": {"this_property": ["r²SCAN+SOC single point with band energies, 2 runs (34 atoms, 16 k-points): 37 s (bands at 23 k-points) and 1.9 min (bands at 68 k-points) on 16 vCPUs (AMD EPYC).", "r²SCAN+SOC single point with band energies, 2 runs (34 atoms, 16 k-points, bands at 102 k-points): 91 s to 6.8 min each on 16 vCPUs (Intel Xeon).", "BoltzTraP2, band interpolation and Boltzmann transport, 3 runs (34 atoms, 19 bands): from 11 s (145 irreducible k-points) to 17 s (261 irreducible k-points) on 4 vCPUs (AMD EPYC), summing to 43 s.", "Together these used 2.9 vCPU-hours."]}}